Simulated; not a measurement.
{"material": "amorphous Si₄₄Se₅₆", "family": "selector and phase-change alloys", "design": {"base": "Se", "second": "Si", "second_percent": 44, "third": null, "third_percent": 0, "fourth": null, "fourth_percent": 0}, "nominal_atomic_percent": {"Se": 56.0, "Si": 44.0}, "method": "One cell of this glass, which learned potentials quenched from the melt and DFT then relaxed. One cell's values scatter about the glass's. The melts were cooled under a load, which was chosen to bring six trial glasses near their measured densities. So fast a quench leaves more disorder than a real glass has, and the composition may really crystallise or unmix. VASP then calculated the cells in r²SCAN+rVV10 at one k-point, without spin. A cell counts as relaxed if no force is over 0.15 eV/Å. A learned potential proposes how the ions follow a strain or a field, and directions in which it slides are pinned. That can leave one cell's modulus a fifth too high. The moduli are Voigt's averages, an upper bound. Neighbours are counted within 0.4 Å of the sum of their covalent radii but not across four-membered rings, and their means are over the atoms. The mean bond length averages each kind of bond's median. The formation energy is from the elements' crystals and molecules, whose runs had their own cutoff and k-meshes, with no correction. The electrons' responses are plain r²SCAN's. The spectrum is of independent electrons on a finer mesh, with the empty bands raised by HSE06's shift. Tauc's line is fitted where α is 100,000 to 400,000 per cm. The index is at 1550 nm, from that spectrum alone. The index leaves out the defects' absorption, below the Tauc gap or under 0.25 eV in r²SCAN. A nearly gapless cell's index can be a fifth from the others'.", "check_against_measurements": {"summary": "Against measurements on chalcogenide films and glasses, this method's mean error, and its root-mean-square error in a change, were: density 3% low and 4% (32 cases, and 1 with no value); Young's modulus 14% low and 20% (32 cases); index 7% high and 11% (18 cases); dielectric constant κ 4% high and 24% (8 cases, and 2 with no value); Tauc gap 22% low and 29% (27 cases). Over amorphous materials of all sorts, they were 1% high and 2% for 50 bond lengths, and 1% high and 13% for 53 coordination numbers. Between like materials the Tauc gap did no better than predicting no change. There were too few cases to judge dielectric constant κ. No formation energy or thermal conductivity was compared.", "properties": {"density": {"bar": "met", "least_change_taken_as_resolved": "10%"}, "Young's modulus": {"bar": "missed, with an error in a change of 20%, against a bar of 13% and 44% for predicting no change", "least_change_taken_as_resolved": "22%"}, "refractive index": {"bar": "missed, with an error in a change of 11%, against a bar of 3.5% and 22% for predicting no change", "least_change_taken_as_resolved": "13%"}, "mean bond length": {"bar": "missed, with an error in a change of 2.7% among films, against a bar of 2% and 22% for predicting no change", "least_change_taken_as_resolved": "4%"}, "mean coordination number": {"bar": "missed, with an error in a change of 13% (15% among films), against a bar of 10% and 69% for predicting no change", "least_change_taken_as_resolved": "17%"}}, "failed": {"Tauc gap, between like materials": "an error in a change of 29%, against a bar of 9% and 24% for predicting no change"}}, "atoms_in_the_cell": {"Se": 56, "Si": 44}, "density_g_per_cm3": 3.117, "youngs_modulus_gpa": 20.709, "mean_coordination": 2.88, "mean_bond_length_angstrom": 2.311, "formation_energy_ev_per_atom": -0.297, "bulk_modulus_gpa": 14.65, "shear_modulus_gpa": 8.189, "failures": [], "structure_from_the_learned_potential": {"cubic_cell_side_angstrom": 14.336, "positions_angstrom": {"Se": [[13.361, 7.816, 6.104], [4.369, 0.181, 12.833], [6.482, 3.333, 0.291], [13.826, 9.576, 2.818], [4.439, 11.214, 10.47], [13.205, 4.888, 8.087], [10.609, 1.648, 8.399], [3.253, 2.528, 10.52], [9.906, 11.208, 2.941], [0.466, 11.21, 6.113], [8.474, 7.09, 7.508], [7.049, 1.904, 6.041], [9.833, 1.145, 3.774], [7.947, 1.782, 11.166], [4.876, 7.435, 9.08], [8.616, 4.915, 4.176], [6.242, 12.55, 0.737], [9.158, 9.989, 13.156], [3.619, 11.163, 3.22], [3.706, 0.697, 2.228], [12.231, 5.64, 3.105], [10.79, 13.465, 11.123], [10.285, 3.62, 1.014], [13.102, 10.592, 13.358], [0.424, 11.494, 9.823], [2.302, 11.382, 13.71], [14.156, 0.833, 10.565], [0.401, 4.603, 10.887], [10.053, 10.579, 6.944], [6.32, 13.269, 4.146], [11.288, 2.5, 12.09], [9.653, 14.111, 0.162], [12.036, 2.901, 5.433], [13.259, 13.199, 3.685], [2.483, 8.219, 4.991], [11.68, 9.473, 10.395], [3.392, 4.492, 1.495], [1.15, 4.32, 4.918], [2.978, 13.786, 8.673], [5.912, 3.876, 8.916], [0.078, 5.763, 14.18], [2.489, 4.955, 7.736], [0.311, 7.906, 11.071], [0.282, 2.539, 1.586], [5.236, 5.257, 12.242], [1.979, 8.319, 1.371], [5.389, 7.785, 2.572], [13.229, 14.112, 14.053], [5.261, 5.935, 5.667], [11.377, 7.37, 13.803], [9.744, 5.07, 10.245], [5.145, 9.017, 13.498], [1.822, 0.61, 5.445], [13.355, 14.284, 7.406], [6.707, 9.679, 5.492], [7.802, 6.524, 0.148]], "Si": [[7.559, 3.689, 7.39], [9.402, 1.559, 1.578], [11.001, 10.313, 4.828], [8.508, 4.36, 14.093], [1.466, 4.485, 12.91], [3.57, 10.083, 12.224], [2.479, 4.632, 9.974], [9.124, 9.06, 2.475], [13.775, 9.999, 11.245], [2.395, 13.31, 12.514], [3.495, 5.438, 13.723], [1.049, 4.71, 1.606], [0.132, 5.746, 3.46], [9.126, 3.61, 11.879], [1.722, 1.275, 9.323], [1.364, 2.34, 13.913], [8.755, 8.886, 6.078], [9.404, 8.19, 0.258], [7.474, 5.563, 6.088], [5.835, 11.503, 2.742], [9.732, 3.795, 8.249], [5.92, 14.309, 2.166], [3.449, 1.453, 0.129], [7.193, 1.956, 1.992], [11.639, 6.547, 5.143], [13.977, 3.516, 6.443], [8.051, 2.617, 4.119], [13.214, 11.036, 4.477], [3.284, 7.714, 13.968], [0.654, 1.551, 7.207], [3.798, 6.42, 10.814], [11.356, 4.7, 6.701], [4.711, 5.532, 7.839], [10.057, 1.183, 10.502], [11.302, 9.369, 12.645], [2.487, 12.412, 10.384], [10.168, 8.185, 4.383], [0.128, 13.416, 5.621], [0.61, 0.509, 12.677], [2.443, 8.112, 11.846], [3.451, 8.902, 3.023], [6.875, 9.438, 3.206], [11.291, 0.29, 13.042], [0.336, 7.949, 4.228]]}}, "structure_relaxed_by_dft": {"cubic_cell_side_angstrom": 14.445, "positions_angstrom": {"Se": [[13.447, 7.788, 6.093], [4.363, 14.414, 12.886], [5.812, 2.698, 0.053], [13.935, 9.642, 2.839], [4.324, 11.233, 10.53], [13.258, 4.844, 8.119], [10.725, 1.718, 8.432], [3.364, 2.519, 10.549], [10.005, 11.281, 3.039], [0.46, 11.283, 6.172], [8.565, 7.104, 7.5], [6.986, 2.04, 5.956], [9.685, 1.388, 3.63], [8.179, 2.051, 11.279], [4.933, 7.456, 9.246], [8.49, 5.074, 4.074], [6.398, 12.576, 0.808], [9.332, 10.253, 13.384], [3.689, 11.17, 3.235], [3.734, 0.444, 2.25], [12.326, 5.595, 3.102], [10.934, 13.749, 11.221], [10.288, 3.807, 0.832], [13.264, 10.83, 13.417], [0.4, 11.492, 9.83], [2.254, 11.373, 13.791], [14.359, 0.837, 10.76], [0.497, 4.614, 11.051], [10.187, 10.569, 6.989], [6.422, 13.236, 4.232], [11.554, 2.649, 12.124], [9.742, 14.435, 0.113], [12.17, 2.874, 5.412], [13.262, 13.265, 3.822], [2.454, 8.257, 4.998], [11.775, 9.516, 10.579], [3.394, 4.65, 1.633], [1.165, 4.373, 4.995], [2.934, 13.842, 8.774], [6.075, 3.965, 8.984], [0.054, 5.645, 14.315], [2.541, 4.994, 7.846], [0.262, 7.945, 11.266], [0.471, 2.475, 1.653], [5.259, 5.29, 12.418], [1.986, 8.423, 1.352], [5.435, 7.801, 2.616], [13.314, 14.35, 14.202], [5.26, 6.056, 5.773], [11.546, 7.637, 14.093], [9.983, 5.18, 10.105], [5.128, 9.019, 13.562], [1.754, 0.582, 5.513], [13.461, 14.389, 7.544], [6.805, 9.693, 5.537], [7.897, 6.77, 0.043]], "Si": [[7.621, 3.743, 7.354], [9.306, 1.838, 1.408], [11.132, 10.326, 4.879], [8.398, 4.531, 14.051], [1.542, 4.42, 13.099], [3.526, 10.094, 12.315], [2.553, 4.631, 10.09], [9.196, 9.154, 2.528], [13.886, 10.076, 11.349], [2.371, 13.333, 12.636], [3.517, 5.458, 13.91], [1.06, 4.691, 1.672], [0.114, 5.753, 3.495], [9.388, 3.915, 11.947], [1.759, 1.26, 9.448], [1.683, 2.275, 14.135], [8.866, 8.906, 6.093], [9.494, 8.379, 0.301], [7.485, 5.64, 6.077], [5.915, 11.516, 2.783], [9.815, 3.835, 8.218], [5.973, 14.312, 2.271], [3.849, 1.405, 0.177], [7.02, 1.942, 1.848], [11.721, 6.534, 5.117], [14.091, 3.494, 6.476], [7.873, 2.778, 3.971], [13.326, 11.074, 4.534], [3.281, 7.734, 14.081], [0.661, 1.544, 7.318], [3.824, 6.435, 10.959], [11.452, 4.677, 6.672], [4.772, 5.578, 7.946], [10.243, 1.378, 10.592], [11.437, 9.573, 12.844], [2.39, 12.469, 10.489], [10.286, 8.231, 4.389], [0.066, 13.496, 5.738], [0.695, 0.52, 12.899], [2.423, 8.112, 11.955], [3.473, 8.92, 3.03], [6.926, 9.446, 3.247], [11.425, 0.494, 13.132], [0.317, 7.972, 4.213]]}}, "run_times": ["melt and quench on a learned NEP in LAMMPS, and an anneal on PET-MAD-S 1.6, 6 runs (100 atoms): 1,025 to 1,618 s each on 4 vCPUs (AMD EPYC).", "r²SCAN+rVV10 relaxation in VASP, 6 runs (100 atoms): 520 to 2,048 s each on 16 vCPUs (AMD EPYC, Intel Xeon).", "r²SCAN response to a field in VASP, 4 runs (100 atoms): 1,579 to 2,584 s each on 16 vCPUs (AMD EPYC, Intel Xeon).", "r²SCAN+rVV10 force constants in VASP, 4 runs (100 atoms): 513 to 902 s each on 16 vCPUs (AMD EPYC, Intel Xeon).", "r²SCAN+rVV10 elastic constants in VASP, 6 runs (100 atoms): 1,045 to 1,796 s each on 16 vCPUs (AMD EPYC, Intel Xeon).", "HSE06 levels in VASP, 4 runs (100 atoms): 82 to 238 s each on 16 vCPUs (AMD EPYC, Intel Xeon).", "r²SCAN optical spectrum in VASP, 4 runs (100 atoms): 443 to 926 s each on 16 vCPUs (AMD EPYC, Intel Xeon)."]}